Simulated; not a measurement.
{"formula": "SrZrGeO5", "space_group": "C2/c", "property": "dielectric response", "method": {"name": "r²SCAN perturbation theory, at 0 K", "program": "dft", "known_error": "In our tests against measurements, in r²SCAN, electronic permittivities under 5, in transition metals' compounds, were typically 10% off (4 crystals), and static ones under 20 were 4% off (85, mostly measured at room temperature)."}, "notes": ["The indices and the reflectance, at normal incidence, hold well below the gap and above the vibrations, and the polarisability is by Clausius and Mossotti's relation. A single permittivity is a mean over directions, and the single index and the reflectance follow from the mean electronic permittivity. The principal indices are listed lowest first, and the birefringence is their spread.", "Tensors have x along a and y in the plane of a and b, and a Born tensor is that of the atom at its site's listed position, with a row for each direction of the field. An element's sites are numbered in the structure's order.", "The listed frequencies are harmonic, at Γ and transverse, with each degenerate set given once. Stability away from Γ wasn't calculated.", "The remaining notes are on the crystal's structure and ground state.", "The gap in r²SCAN is typically 20 to 30% too narrow, by our tests."], "values": {"static_permittivity": 18.5, "electronic_permittivity": 3.6, "ionic_permittivity": 14.9, "refractive_index": 1.9, "principal_refractive_indices": [1.854, 1.895, 1.939], "birefringence": 0.085, "reflectance_below_the_gap": 0.096, "electronic_polarisability_Å3_per_formula_unit": 12.5, "static_permittivity_tensor": [[22.8, 0, -5.6], [0, 11.9, 0], [-5.6, 0, 20.8]], "electronic_permittivity_tensor": [[3.45, 0, -0.06], [0, 3.59, 0], [-0.06, 0, 3.74]], "born_charges_e": [{"site": "Sr", "mean": 2.5, "tensor": [[2.48, 0, 0.13], [0, 2.78, 0], [0.1, 0, 2.23]]}, {"site": "Zr", "mean": 5.59, "tensor": [[5.19, 0.2, -0.79], [0.42, 5.03, 0.19], [-0.08, 0.69, 6.56]]}, {"site": "Ge", "mean": 3.47, "tensor": [[3.27, 0, 0.51], [0, 3.8, 0], [-0.15, 0, 3.33]]}, {"site": "O1", "mean": -2.83, "tensor": [[-1.83, 0, 1.42], [0, -2.1, 0], [1.34, 0, -4.57]]}, {"site": "O2", "mean": -2.15, "tensor": [[-1.84, 0.32, 0.17], [0.18, -2.68, -0.68], [0.16, -0.71, -1.93]]}, {"site": "O3", "mean": -2.21, "tensor": [[-2.72, -0.65, -0.81], [-0.72, -2.08, -0.34], [-0.76, -0.39, -1.84]]}], "infrared_active_frequencies_cm-1": [52, 125, 126, 145, 165, 193, 195, 221, 238, 254, 259, 270, 277, 347, 358, 388, 399, 421, 484, 512, 673, 694, 713, 792], "permittivity_that_each_adds": [4.4, 0.26, 0.01, 1.54, 1.12, 0.08, 0.0, 0.97, 0.62, 1.21, 0.87, 0.2, 0.35, 0.49, 0.5, 0.19, 0.0, 0.32, 0.09, 0.94, 0.27, 0.27, 0.15, 0.0], "other_optical_frequencies_cm-1": [51, 94, 136, 145, 179, 205, 208, 255, 259, 309, 323, 385, 414, 422, 447, 485, 689, 702, 720, 816, 856], "highest_polar_longitudinal_frequency_cm-1": 821}, "structure": {"cell": {"a": 6.985, "b": 9.364, "c": 7.526, "beta": 113.27}, "sites": [["Sr", "4e", 0, 0.3311, 0.25], ["Zr", "4a", 0, 0, 0], ["Ge", "4e", 0, 0.6822, 0.25], ["O", "4e", 0, 0.0754, 0.25], ["O", "8f", 0.1017, 0.2104, 0.6155], ["O", "8f", 0.184, 0.4344, 0.9128]], "relaxed_in": "r²SCAN", "starting_structure": "a calculated one from the Alexandria database"}, "ground_state": {"method": "r²SCAN", "program": "dft", "energy_above_hull_meV_per_atom": 0, "magnetic_order": "none"}, "notes_on_the_results": {"notes": ["Of the 14.9 that the ions add to the mean permittivity, 4.40 comes from the vibration at 52 cm⁻¹ (kinetic energy 66% Sr, 17% Zr and 13% O), 1.54 from that at 145 cm⁻¹ (70% O and 14% Zr) and 1.21 from that at 254 cm⁻¹ (48% Zr and 42% O). The polar vibrations' mean frequency, weighted by what each adds and taken over inverse squares, is 89 cm⁻¹.", "The lowest optical vibration's kinetic energy is 88% Sr and 11% O, and the highest one's 94% O.", "The structure's symmetry forbids piezoelectricity."]}, "run_times": {"this_property": ["r²SCAN DFPT Γ-point phonons, permittivity and Born charges with their ground state (16 atoms, 45 k-points, further k-points of its own for the field's response): 41 s on 16 vCPUs (AMD EPYC)."]}}